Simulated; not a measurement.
{"formula": "Ba3FeUS6", "space_group": "R-3c", "property": "altermagnetism and spin splitting", "method": {"name": "r²SCAN+rVV10", "program": "dft", "known_error": "Its classing of a given order agreed with a second analysis for all 137 antiferromagnets in our tests, so it is as sure as the calculated order and structure."}, "notes": ["These values belong to the calculated collinear order, which may well not be the real one, and another order would have others.", "The values leave out spin–orbit coupling.", "The remaining notes are on the crystal's structure and ground state.", "A partly filled 5f shell has several states in r²SCAN, and a calculation can end in one that is up to 0.1 eV per atom above the lowest, with another gap and another ranking of the magnetic orders.", "The moments on uranium are the spins alone, without the orbital moment, which opposes the spin and is usually as large or larger. The real moments on uranium, and their order, may be quite different, or they may vanish.", "r²SCAN puts the filled 5f levels of uranium too high and the empty ones too low, so the real gap may be much wider than r²SCAN's.", "r²SCAN+rVV10 can choose the wrong magnetic order, or give one to a crystal that really has none."], "caution": "The crystal's structure or ground state is in some doubt; see the notes after the results.", "structure": {"cell": {"a": 12.07, "c": 13.343}, "sites": [["Ba", "18e", 0.3788, 0, 0.25], ["Fe", "6b", 0, 0, 0], ["U", "6a", 0, 0, 0.25], ["S", "36f", 0.026, 0.1794, 0.3852]], "relaxed_in": "r²SCAN+rVV10", "starting_structure": "a calculated one from the Materials Project"}, "values": {"is_altermagnet": false, "largest_spin_moment_within_a_sphere_μB": 3.5, "best_other_order_less_best_altermagnet_meV_per_magnetic_atom": -74}, "ground_state": {"method": "r²SCAN+rVV10", "program": "dft", "energy_above_hull_meV_per_atom": 0, "magnetic_order": "antiferromagnetic", "kind_of_order_is_decided_in_this_method": false}, "notes_on_the_results": {"notes": ["In the calculated order, spins are opposed in all of the Fe–U pairs at 3.34 Å. The real crystal's pattern can be another.", "It isn't an altermagnet, since a translation takes one spin's atoms to the other's, which makes the two spins' bands the same at every k-point. Of the orders that were searched, the best altermagnet lies 74 meV per Fe or U atom higher. That compares the best order of each sort on the structure and k-points of the search's rougher runs, and so leaves out what each gains by relaxing.", "The remaining notes are on the crystal's structure and ground state.", "The magnetic order is undecided, since the lowest states are too close to rank with confidence.", "The gap depends on the order: in r²SCAN+rVV10 and on the same k-points, another state, with a net moment of 2.0 μB per formula unit, has a gap that is 0.09 eV narrower.", "In its magnetic order, a distortion shifts atoms by up to 0.03 Å, which is averaged out in the structure that is given.", "The ground state's band edges weren't searched for again with spin–orbit coupling, so its gap with that may be too wide."]}}